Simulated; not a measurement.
{"material": "amorphous Al₀.₅Ta₀.₅O₁.₄₅N₀.₃₆ on 4H-SiC", "family": "amorphous insulators on GaN and silicon carbide", "design": {"channel": "4H-SiC", "host": "Ta", "guest": "Al", "share": 0.5, "nitrogen": 0.2}, "what": "one periodic stack of amorphous Al₀.₅Ta₀.₅O₁.₄₅N₀.₃₆ and 4H-SiC(0001), with two interfaces", "formula": "Al19Ta19C120H24N16O64Si120", "method": "Quenched from the melt with the learned potential PET-MAD, and partly relaxed in r²SCAN with the channel's inner planes held. The barriers use this stack's line-up, HSE06 edges for the channel, and dielectric-dependent PBE0 edges for the vibrating glass. The channel is two mirrored halves, whose backs are capped with hydrogen and face each other across a gap.", "check_against_measurements": {"summary": "Barriers for holes were compared with 18 photoemission values from three groups, mostly of simple oxides on GaN. A change of insulator within one group's values was 0.63 eV off, against 1.03 eV for predicting no change, but among the metal oxides alone it was hardly better than predicting no change. Barriers for electrons failed the same check (1.6 eV off, no better than no change), and oxynitrides, the interface's own dipole and the other properties are unchecked.", "properties": {"barrier for holes": {"bar": "missed, with an error in a change of 0.63 eV, where 0.5 was allowed and predicting no change gives 1.03", "least_change_taken_as_resolved": "0.65 eV"}}, "failed": {"barrier for electrons": "an error in a change of 1.63 eV, against a bar of 0.50 and 1.60 for predicting no change"}}, "known_limit": "Against 12 measured cases on GaN and SiC, ten of this method's conduction edges were within about 0.8 eV, as often high as low. MgO's was about 3 eV too low, and that of an oxide of Al and Ti 1.5 eV too high. So a change in the barrier for electrons between insulators was no better than predicting none.", "caveats": ["By our own rule, a cell is partly crystallised if its cations' strongest Bragg peak is over half a perfect crystal's. Glassy ones have 0.15 to 0.4 of it, and some lie between.", "The hybrid's gaps of these glasses can miss those of real films by about 2 eV either way. Silica's is 9.9 eV against a measured 8.9 (Afanas'ev and Stesmans, 2000), and MgO's barriers on GaN are 2.3 eV for holes and 0.1 for electrons, against a measured 1.2 and 2.8 (Supardan and colleagues, 2019)."], "against_photoemission": "This very pair wasn't compared. In the check's Al₂O₃ on 4H-SiC, the insulator's conduction edge over the channel's valence edge is 0.82 eV below one group's measured value, and the barrier for holes is 0.71 eV above one group's measured value. In the check's Al₂Hf₂O₇ on 4H-SiC, the insulator's conduction edge over the channel's valence edge is 0.24 eV below one group's measured value, and the barrier for holes is 1.01 eV above one group's measured value. Nitrogen moves the valence edge, and this design may miss by another amount.", "quench_ps": 14.1, "partly_crystallised": false, "strongest_bragg_peak_of_the_cations": 0.237, "barriers_ev": {"electrons": -0.396, "holes": 2.027}, "r2scan_gap_at_one_k_point_ev": 1.971, "largest_force_left_ev_angstrom": 0.084, "structure_from_learned_potential": {"lattice_angstrom": [[9.228, 5.328, 0.0], [-9.228, 5.328, 0.0], [0.0, 0.0, 45.395]], "sites_fractional": [["Si", 0.9964, 0.5052, 0.6041], ["Si", 0.1652, 0.8364, 0.6012], ["Si", 0.9997, 0.0014, 0.6044], ["Si", 0.1662, 0.335, 0.6049], ["Si", 0.3323, 0.6686, 0.6042], ["Si", 0.334, 0.1751, 0.6069], ["Si", 0.5048, 0.5008, 0.6051], ["Si", 0.6652, 0.8337, 0.6017], ["Si", 0.4995, 0.0008, 0.604], ["Si", 0.6645, 0.3366, 0.6041], ["Si", 0.833, 0.6694, 0.6025], ["Si", 0.833, 0.169, 0.6036], ["C", 0.1661, 0.6686, 0.5896], ["C", 0.334, 0.0049, 0.5909], ["C", 0.1656, 0.1691, 0.5909], ["C", 0.3341, 0.5017, 0.5918], ["C", 0.4977, 0.8338, 0.5893], ["C", 0.4988, 0.3343, 0.5893], ["C", 0.6669, 0.6687, 0.5895], ["C", 0.8336, 0.0023, 0.5897], ["C", 0.666, 0.1678, 0.5903], ["C", 0.8317, 0.5025, 0.5892], ["C", 0.9994, 0.8361, 0.5891], ["C", 0.0005, 0.3372, 0.5908], ["Si", 0.1665, 0.6666, 0.5481], ["Si", 0.3341, 0.0019, 0.5488], ["Si", 0.1669, 0.1675, 0.549], ["Si", 0.3334, 0.4998, 0.5491], ["Si", 0.4992, 0.8333, 0.5481], ["Si", 0.4994, 0.3332, 0.5486], ["Si", 0.6664, 0.6662, 0.5481], ["Si", 0.8338, 0.0007, 0.5482], ["Si", 0.6662, 0.1667, 0.5486], ["Si", 0.8327, 0.5002, 0.5482], ["Si", 0.9998, 0.8339, 0.5478], ["Si", 0.0002, 0.3339, 0.5487], ["C", 0.1667, 0.5, 0.5345], ["C", 0.3333, 0.8333, 0.5345], ["C", 0.1667, 1.0, 0.5345], ["C", 0.3333, 0.3333, 0.5345], ["C", 0.5, 0.6667, 0.5345], ["C", 0.5, 0.1667, 0.5345], ["C", 0.6667, 0.5, 0.5345], ["C", 0.8333, 0.8333, 0.5345], ["C", 0.6667, 1.0, 0.5345], ["C", 0.8333, 0.3333, 0.5345], ["C", 0.0, 0.6667, 0.5345], ["C", 0.0, 0.1667, 0.5345], ["Si", 0.1667, 0.5, 0.4928], ["Si", 0.3333, 0.8333, 0.4928], ["Si", 0.1667, 1.0, 0.4928], ["Si", 0.3333, 0.3333, 0.4928], ["Si", 0.5, 0.6667, 0.4928], ["Si", 0.5, 0.1667, 0.4928], ["Si", 0.6667, 0.5, 0.4928], ["Si", 0.8333, 0.8333, 0.4928], ["Si", 0.6667, 1.0, 0.4928], ["Si", 0.8333, 0.3333, 0.4928], ["Si", 0.0, 0.6667, 0.4928], ["Si", 0.0, 0.1667, 0.4928], ["C", 0.1667, 0.6667, 0.4789], ["C", 0.3333, 0.0, 0.4789], ["C", 0.1667, 0.1667, 0.4789], ["C", 0.3333, 0.5, 0.4789], ["C", 0.5, 0.8333, 0.4789], ["C", 0.5, 0.3333, 0.4789], ["C", 0.6667, 0.6667, 0.4789], ["C", 0.8333, 0.0, 0.4789], ["C", 0.6667, 0.1667, 0.4789], ["C", 0.8333, 0.5, 0.4789], ["C", 0.0, 0.8333, 0.4789], ["C", 0.0, 0.3333, 0.4789], ["Si", 0.1667, 0.6667, 0.4373], ["Si", 0.3333, 0.0, 0.4373], ["Si", 0.1667, 0.1667, 0.4373], ["Si", 0.3333, 0.5, 0.4373], ["Si", 0.5, 0.8333, 0.4373], ["Si", 0.5, 0.3333, 0.4373], ["Si", 0.6667, 0.6667, 0.4373], ["Si", 0.8333, 0.0, 0.4373], ["Si", 0.6667, 0.1667, 0.4373], ["Si", 0.8333, 0.5, 0.4373], ["Si", 0.0, 0.8333, 0.4373], ["Si", 0.0, 0.3333, 0.4373], ["C", 1.0, 0.5, 0.4235], ["C", 0.1667, 0.8333, 0.4235], ["C", 0.0, 0.0, 0.4235], ["C", 0.1667, 0.3333, 0.4235], ["C", 0.3333, 0.6667, 0.4235], ["C", 0.3333, 0.1667, 0.4235], ["C", 0.5, 0.5, 0.4235], ["C", 0.6667, 0.8333, 0.4235], ["C", 0.5, 1.0, 0.4235], ["C", 0.6667, 0.3333, 0.4235], ["C", 0.8333, 0.6667, 0.4235], ["C", 0.8333, 0.1667, 0.4235], ["Si", 1.0, 0.5, 0.3818], ["Si", 0.1667, 0.8333, 0.3818], ["Si", 0.0, 0.0, 0.3818], ["Si", 0.1667, 0.3333, 0.3818], ["Si", 0.3333, 0.6667, 0.3818], ["Si", 0.3333, 0.1667, 0.3818], ["Si", 0.5, 0.5, 0.3818], ["Si", 0.6667, 0.8333, 0.3818], ["Si", 0.5, 1.0, 0.3818], ["Si", 0.6667, 0.3333, 0.3818], ["Si", 0.8333, 0.6667, 0.3818], ["Si", 0.8333, 0.1667, 0.3818], ["C", 0.1667, 0.6667, 0.3679], ["C", 0.3333, 0.0, 0.3679], ["C", 0.1667, 0.1667, 0.3679], ["C", 0.3333, 0.5, 0.3679], ["C", 0.5, 0.8333, 0.3679], ["C", 0.5, 0.3333, 0.3679], ["C", 0.6667, 0.6667, 0.3679], ["C", 0.8333, 0.0, 0.3679], ["C", 0.6667, 0.1667, 0.3679], ["C", 0.8333, 0.5, 0.3679], ["C", 0.0, 0.8333, 0.3679], ["C", 0.0, 0.3333, 0.3679], ["H", 0.1667, 0.6667, 0.3444], ["H", 0.3333, 0.0, 0.3444], ["H", 0.1667, 0.1667, 0.3444], ["H", 0.3333, 0.5, 0.3444], ["H", 0.5, 0.8333, 0.3444], ["H", 0.5, 0.3333, 0.3444], ["H", 0.6667, 0.6667, 0.3444], ["H", 0.8333, 0.0, 0.3444], ["H", 0.6667, 0.1667, 0.3444], ["H", 0.8333, 0.5, 0.3444], ["H", 0.0, 0.8333, 0.3444], ["H", 0.0, 0.3333, 0.3444], ["Si", 0.0059, 0.5082, 0.9991], ["Si", 0.1707, 0.837, 0.9996], ["Si", 0.9965, 0.9963, 0.0002], ["Si", 0.1626, 0.3313, 0.0004], ["Si", 0.335, 0.6723, 0.9983], ["Si", 0.3327, 0.1713, 0.0008], ["Si", 0.5007, 0.5011, 0.0004], ["Si", 0.6694, 0.8366, 0.9986], ["Si", 0.5028, 0.006, 1.0], ["Si", 0.6675, 0.338, 0.0005], ["Si", 0.8366, 0.6686, 0.0004], ["Si", 0.8338, 0.1726, 0.9998], ["C", 0.1708, 0.6715, 0.014], ["C", 0.334, 0.0041, 0.0136], ["C", 0.1629, 0.1655, 0.0141], ["C", 0.3321, 0.5012, 0.0128], ["C", 0.5029, 0.8362, 0.013], ["C", 0.5005, 0.3357, 0.0147], ["C", 0.669, 0.6693, 0.0133], ["C", 0.8328, 0.0027, 0.0134], ["C", 0.6679, 0.1715, 0.0139], ["C", 0.8368, 0.5027, 0.0137], ["C", 0.0025, 0.8336, 0.014], ["C", 0.0016, 0.339, 0.0136], ["Si", 0.1676, 0.6675, 0.0553], ["Si", 0.3332, 0.0004, 0.0553], ["Si", 0.1657, 0.1663, 0.0555], ["Si", 0.3329, 0.5004, 0.0549], ["Si", 0.5006, 0.8336, 0.0549], ["Si", 0.5001, 0.3337, 0.0558], ["Si", 0.6671, 0.6673, 0.0552], ["Si", 0.8328, 0.0002, 0.0551], ["Si", 0.6667, 0.1674, 0.0554], ["Si", 0.8343, 0.5005, 0.0554], ["Si", 0.0006, 0.8332, 0.0555], ["Si", 0.0005, 0.3347, 0.0553], ["C", 0.1667, 0.5, 0.0692], ["C", 0.3333, 0.8333, 0.0692], ["C", 0.1667, 1.0, 0.0692], ["C", 0.3333, 0.3333, 0.0692], ["C", 0.5, 0.6667, 0.0692], ["C", 0.5, 0.1667, 0.0692], ["C", 0.6667, 0.5, 0.0692], ["C", 0.8333, 0.8333, 0.0692], ["C", 0.6667, 1.0, 0.0692], ["C", 0.8333, 0.3333, 0.0692], ["C", 0.0, 0.6667, 0.0692], ["C", 0.0, 0.1667, 0.0692], ["Si", 0.1667, 0.5, 0.1109], ["Si", 0.3333, 0.8333, 0.1109], ["Si", 0.1667, 1.0, 0.1109], ["Si", 0.3333, 0.3333, 0.1109], ["Si", 0.5, 0.6667, 0.1109], ["Si", 0.5, 0.1667, 0.1109], ["Si", 0.6667, 0.5, 0.1109], ["Si", 0.8333, 0.8333, 0.1109], ["Si", 0.6667, 1.0, 0.1109], ["Si", 0.8333, 0.3333, 0.1109], ["Si", 0.0, 0.6667, 0.1109], ["Si", 0.0, 0.1667, 0.1109], ["C", 0.1667, 0.6667, 0.1248], ["C", 0.3333, 0.0, 0.1248], ["C", 0.1667, 0.1667, 0.1248], ["C", 0.3333, 0.5, 0.1248], ["C", 0.5, 0.8333, 0.1248], ["C", 0.5, 0.3333, 0.1248], ["C", 0.6667, 0.6667, 0.1248], ["C", 0.8333, 0.0, 0.1248], ["C", 0.6667, 0.1667, 0.1248], ["C", 0.8333, 0.5, 0.1248], ["C", 0.0, 0.8333, 0.1248], ["C", 0.0, 0.3333, 0.1248], ["Si", 0.1667, 0.6667, 0.1664], ["Si", 0.3333, 0.0, 0.1664], ["Si", 0.1667, 0.1667, 0.1664], ["Si", 0.3333, 0.5, 0.1664], ["Si", 0.5, 0.8333, 0.1664], ["Si", 0.5, 0.3333, 0.1664], ["Si", 0.6667, 0.6667, 0.1664], ["Si", 0.8333, 0.0, 0.1664], ["Si", 0.6667, 0.1667, 0.1664], ["Si", 0.8333, 0.5, 0.1664], ["Si", 0.0, 0.8333, 0.1664], ["Si", 0.0, 0.3333, 0.1664], ["C", 1.0, 0.5, 0.1801], ["C", 0.1667, 0.8333, 0.1801], ["C", 0.0, 0.0, 0.1801], ["C", 0.1667, 0.3333, 0.1801], ["C", 0.3333, 0.6667, 0.1801], ["C", 0.3333, 0.1667, 0.1801], ["C", 0.5, 0.5, 0.1801], ["C", 0.6667, 0.8333, 0.1801], ["C", 0.5, 1.0, 0.1801], ["C", 0.6667, 0.3333, 0.1801], ["C", 0.8333, 0.6667, 0.1801], ["C", 0.8333, 0.1667, 0.1801], ["Si", 1.0, 0.5, 0.2219], ["Si", 0.1667, 0.8333, 0.2219], ["Si", 0.0, 0.0, 0.2219], ["Si", 0.1667, 0.3333, 0.2219], ["Si", 0.3333, 0.6667, 0.2219], ["Si", 0.3333, 0.1667, 0.2219], ["Si", 0.5, 0.5, 0.2219], ["Si", 0.6667, 0.8333, 0.2219], ["Si", 0.5, 1.0, 0.2219], ["Si", 0.6667, 0.3333, 0.2219], ["Si", 0.8333, 0.6667, 0.2219], ["Si", 0.8333, 0.1667, 0.2219], ["C", 0.1667, 0.6667, 0.2358], ["C", 0.3333, 0.0, 0.2358], ["C", 0.1667, 0.1667, 0.2358], ["C", 0.3333, 0.5, 0.2358], ["C", 0.5, 0.8333, 0.2358], ["C", 0.5, 0.3333, 0.2358], ["C", 0.6667, 0.6667, 0.2358], ["C", 0.8333, 0.0, 0.2358], ["C", 0.6667, 0.1667, 0.2358], ["C", 0.8333, 0.5, 0.2358], ["C", 0.0, 0.8333, 0.2358], ["C", 0.0, 0.3333, 0.2358], ["H", 0.1667, 0.6667, 0.2593], ["H", 0.3333, 0.0, 0.2593], ["H", 0.1667, 0.1667, 0.2593], ["H", 0.3333, 0.5, 0.2593], ["H", 0.5, 0.8333, 0.2593], ["H", 0.5, 0.3333, 0.2593], ["H", 0.6667, 0.6667, 0.2593], ["H", 0.8333, 0.0, 0.2593], ["H", 0.6667, 0.1667, 0.2593], ["H", 0.8333, 0.5, 0.2593], ["H", 0.0, 0.8333, 0.2593], ["H", 0.0, 0.3333, 0.2593], ["O", 0.1508, 0.3336, 0.6428], ["N", 0.4979, 0.9804, 0.643], ["O", 0.3336, 0.5107, 0.9216], ["Al", 0.2344, 0.4799, 0.7744], ["O", 0.0983, 0.1634, 0.8207], ["Ta", 0.6574, 0.1748, 0.8458], ["O", 0.659, 0.3412, 0.6392], ["O", 0.8986, 0.0575, 0.9211], ["Al", 0.3291, 0.9688, 0.8313], ["O", 0.6509, 0.0148, 0.8614], ["O", 0.6628, 0.6648, 0.9231], ["O", 0.5682, 0.7179, 0.8525], ["Al", 0.1748, 0.5366, 0.934], ["O", 0.8393, 0.1885, 0.9649], ["Al", 0.9908, 0.346, 0.6559], ["O", 0.0239, 0.5349, 0.963], ["Al", 0.4962, 0.4486, 0.7753], ["N", 0.4898, 0.3313, 0.9131], ["Ta", 0.3399, 0.0837, 0.7734], ["O", 0.8734, 0.0372, 0.7414], ["Ta", 0.6938, 0.3794, 0.7224], ["O", 0.9916, 0.8158, 0.9162], ["O", 0.3276, 0.4625, 0.8085], ["O", 0.8067, 0.9391, 0.6862], ["O", 0.7639, 0.3255, 0.87], ["N", 0.3379, 0.6823, 0.9601], ["O", 0.5769, 0.8898, 0.7578], ["Al", 0.4388, 0.5237, 0.7142], ["O", 0.4017, 0.7318, 0.8064], ["O", 0.522, 0.4993, 0.6402], ["O", 0.4605, 0.1249, 0.8527], ["N", 0.0064, 0.822, 0.6951], ["O", 0.8461, 0.6672, 0.9636], ["O", 0.4035, 0.2748, 0.7934], ["Ta", 0.069, 0.1654, 0.7338], ["Al", 0.059, 0.9916, 0.8307], ["Al", 0.0003, 0.6738, 0.9416], ["O", 0.3035, 0.5558, 0.7009], ["N", 0.4992, 0.4994, 0.9625], ["O", 0.8471, 0.6779, 0.6386], ["Al", 0.9837, 0.9651, 0.6772], ["O", 0.2444, 0.8817, 0.7547], ["Ta", 0.3972, 0.83, 0.7737], ["N", 0.8084, 0.5184, 0.6956], ["O", 0.1442, 0.6693, 0.6876], ["O", 0.3791, 0.4691, 0.7522], ["Ta", 0.3466, 0.1775, 0.8874], ["Ta", 0.3118, 0.8338, 0.6611], ["O", 0.3244, 0.195, 0.9656], ["Al", 0.4761, 0.6335, 0.8207], ["O", 0.9966, 0.6493, 0.8661], ["Ta", 0.1436, 0.8122, 0.8832], ["O", 0.9985, 0.3666, 0.6943], ["N", 0.8801, 0.8271, 0.8278], ["Al", 0.6089, 0.855, 0.8807], ["Al", 0.5003, 0.6704, 0.9398], ["O", 0.6192, 0.4608, 0.7483], ["N", 0.9877, 0.5059, 0.6417], ["Al", 0.2472, 0.2662, 0.6675], ["Ta", 0.9471, 0.637, 0.6677], ["O", 0.27, 0.6419, 0.7544], ["Al", 0.4892, 0.075, 0.7075], ["Ta", 0.1316, 0.5275, 0.7157], ["O", 0.323, 0.9844, 0.907], ["Ta", 0.3659, 0.8685, 0.9375], ["O", 0.0758, 0.4522, 0.7942], ["Ta", 0.3242, 0.3366, 0.9387], ["N", 0.4895, 0.0027, 0.9629], ["O", 0.1711, 0.8281, 0.9629], ["O", 0.0169, 0.5961, 0.7405], ["N", 0.8565, 0.5441, 0.8003], ["O", 0.1997, 0.9859, 0.8095], ["O", 0.6603, 0.8405, 0.6378], ["N", 0.3389, 0.1985, 0.6439], ["O", 0.8377, 0.5288, 0.9171], ["O", 0.7081, 0.5583, 0.8638], ["Al", 0.8278, 0.5116, 0.8777], ["O", 0.04, 0.3826, 0.917], ["O", 0.1515, 0.3183, 0.9633], ["O", 0.4807, 0.1437, 0.743], ["O", 0.9758, 0.9679, 0.9649], ["O", 0.6026, 0.6098, 0.7973], ["O", 0.5949, 0.6978, 0.7176], ["O", 0.1641, 0.8324, 0.6387], ["O", 0.3274, 0.6827, 0.6405], ["O", 0.6664, 0.3608, 0.9649], ["O", 0.6721, 0.8258, 0.9619], ["O", 0.9999, 0.9943, 0.6397], ["Ta", 0.6538, 0.482, 0.9355], ["O", 0.8011, 0.3247, 0.7477], ["Al", 0.5173, 0.3449, 0.6591], ["Ta", 0.8875, 0.4003, 0.7859], ["N", 0.9175, 0.7965, 0.7599], ["O", 0.5691, 0.2496, 0.6921], ["O", 0.7759, 0.8584, 0.8869], ["O", 0.1582, 0.6911, 0.9163], ["N", 0.1027, 0.149, 0.6942], ["Ta", 0.6851, 0.9997, 0.6603], ["Al", 0.2782, 0.287, 0.8219], ["Al", 0.7484, 0.733, 0.8587], ["O", 0.4991, 0.8157, 0.9125], ["O", 0.1111, 0.3566, 0.7451], ["O", 0.1523, 0.9868, 0.8648], ["O", 0.7631, 0.237, 0.8103], ["N", 0.439, 0.003, 0.7976], ["N", 0.8341, 0.172, 0.6425], ["Al", 0.963, 0.2283, 0.937], ["O", 0.2801, 0.826, 0.8554], ["N", 0.6049, 0.9915, 0.7013], ["Ta", 0.8193, 0.6988, 0.7948], ["O", 0.1818, 0.1024, 0.7536], ["Ta", 0.6899, 0.8972, 0.7228], ["Ta", 0.8517, 0.8711, 0.931], ["Ta", 0.0486, 0.7857, 0.7346], ["O", 0.326, 0.9385, 0.6955], ["O", 0.4108, 0.3807, 0.6902], ["O", 0.206, 0.1884, 0.9099], ["O", 0.3512, 0.2928, 0.8561]]}, "structure_after_r2scan": {"lattice_angstrom": [[9.228, 5.328, 0.0], [-9.228, 5.328, 0.0], [0.0, 0.0, 45.395]], "sites_fractional": [["Si", 0.9959, 0.5023, 0.6039], ["Si", 0.1655, 0.8341, 0.6011], ["Si", 0.9998, 0.9988, 0.6039], ["Si", 0.1662, 0.3327, 0.6046], ["Si", 0.3326, 0.6666, 0.6036], ["Si", 0.3335, 0.172, 0.6065], ["Si", 0.5049, 0.4988, 0.6051], ["Si", 0.6651, 0.8318, 0.6016], ["Si", 0.4996, 0.9986, 0.6039], ["Si", 0.664, 0.3338, 0.604], ["Si", 0.8336, 0.667, 0.6026], ["Si", 0.8326, 0.1664, 0.6034], ["C", 0.1658, 0.6665, 0.5895], ["C", 0.3339, 0.0027, 0.591], ["C", 0.1653, 0.167, 0.5907], ["C", 0.3343, 0.4996, 0.5918], ["C", 0.4981, 0.8321, 0.5892], ["C", 0.4987, 0.3324, 0.5892], ["C", 0.6673, 0.667, 0.5898], ["C", 0.8336, 0.0002, 0.5897], ["C", 0.666, 0.1662, 0.5904], ["C", 0.831, 0.5001, 0.5893], ["C", 0.9997, 0.8337, 0.5892], ["C", 0.0005, 0.3349, 0.5908], ["Si", 0.1663, 0.6663, 0.548], ["Si", 0.3342, 0.0015, 0.5487], ["Si", 0.1669, 0.1671, 0.5488], ["Si", 0.3336, 0.4995, 0.549], ["Si", 0.4992, 0.8331, 0.548], ["Si", 0.4994, 0.3329, 0.5485], ["Si", 0.6666, 0.666, 0.5482], ["Si", 0.8337, 0.0004, 0.5482], ["Si", 0.666, 0.1663, 0.5485], ["Si", 0.8326, 0.4999, 0.5482], ["Si", 0.9998, 0.8334, 0.5478], ["Si", 0.0, 0.3334, 0.5486], ["C", 0.1667, 0.5, 0.5345], ["C", 0.3333, 0.8333, 0.5345], ["C", 0.1667, 1.0, 0.5345], ["C", 0.3333, 0.3333, 0.5345], ["C", 0.5, 0.6667, 0.5345], ["C", 0.5, 0.1667, 0.5345], ["C", 0.6667, 0.5, 0.5345], ["C", 0.8333, 0.8333, 0.5345], ["C", 0.6667, 1.0, 0.5345], ["C", 0.8333, 0.3333, 0.5345], ["C", 0.0, 0.6667, 0.5345], ["C", 0.0, 0.1667, 0.5345], ["Si", 0.1667, 0.5, 0.4928], ["Si", 0.3333, 0.8333, 0.4928], ["Si", 0.1667, 1.0, 0.4928], ["Si", 0.3333, 0.3333, 0.4928], ["Si", 0.5, 0.6667, 0.4928], ["Si", 0.5, 0.1667, 0.4928], ["Si", 0.6667, 0.5, 0.4928], ["Si", 0.8333, 0.8333, 0.4928], ["Si", 0.6667, 1.0, 0.4928], ["Si", 0.8333, 0.3333, 0.4928], ["Si", 0.0, 0.6667, 0.4928], ["Si", 0.0, 0.1667, 0.4928], ["C", 0.1667, 0.6667, 0.4789], ["C", 0.3333, 0.0, 0.4789], ["C", 0.1667, 0.1667, 0.4789], ["C", 0.3333, 0.5, 0.4789], ["C", 0.5, 0.8333, 0.4789], ["C", 0.5, 0.3333, 0.4789], ["C", 0.6667, 0.6667, 0.4789], ["C", 0.8333, 0.0, 0.4789], ["C", 0.6667, 0.1667, 0.4789], ["C", 0.8333, 0.5, 0.4789], ["C", 0.0, 0.8333, 0.4789], ["C", 0.0, 0.3333, 0.4789], ["Si", 0.1667, 0.6667, 0.4373], ["Si", 0.3333, 0.0, 0.4373], ["Si", 0.1667, 0.1667, 0.4373], ["Si", 0.3333, 0.5, 0.4373], ["Si", 0.5, 0.8333, 0.4373], ["Si", 0.5, 0.3333, 0.4373], ["Si", 0.6667, 0.6667, 0.4373], ["Si", 0.8333, 0.0, 0.4373], ["Si", 0.6667, 0.1667, 0.4373], ["Si", 0.8333, 0.5, 0.4373], ["Si", 0.0, 0.8333, 0.4373], ["Si", 0.0, 0.3333, 0.4373], ["C", 1.0, 0.5, 0.4235], ["C", 0.1667, 0.8333, 0.4235], ["C", 0.0, 0.0, 0.4235], ["C", 0.1667, 0.3333, 0.4235], ["C", 0.3333, 0.6667, 0.4235], ["C", 0.3333, 0.1667, 0.4235], ["C", 0.5, 0.5, 0.4235], ["C", 0.6667, 0.8333, 0.4235], ["C", 0.5, 1.0, 0.4235], ["C", 0.6667, 0.3333, 0.4235], ["C", 0.8333, 0.6667, 0.4235], ["C", 0.8333, 0.1667, 0.4235], ["Si", 1.0, 0.5, 0.3818], ["Si", 0.1667, 0.8333, 0.3818], ["Si", 0.0, 0.0, 0.3818], ["Si", 0.1667, 0.3333, 0.3818], ["Si", 0.3333, 0.6667, 0.3818], ["Si", 0.3333, 0.1667, 0.3818], ["Si", 0.5, 0.5, 0.3818], ["Si", 0.6667, 0.8333, 0.3818], ["Si", 0.5, 1.0, 0.3818], ["Si", 0.6667, 0.3333, 0.3818], ["Si", 0.8333, 0.6667, 0.3818], ["Si", 0.8333, 0.1667, 0.3818], ["C", 0.1667, 0.6667, 0.3679], ["C", 0.3333, 0.0, 0.3679], ["C", 0.1667, 0.1667, 0.3679], ["C", 0.3333, 0.5, 0.3679], ["C", 0.5, 0.8333, 0.3679], ["C", 0.5, 0.3333, 0.3679], ["C", 0.6667, 0.6667, 0.3679], ["C", 0.8333, 0.0, 0.3679], ["C", 0.6667, 0.1667, 0.3679], ["C", 0.8333, 0.5, 0.3679], ["C", 0.0, 0.8333, 0.3679], ["C", 0.0, 0.3333, 0.3679], ["H", 0.1667, 0.6667, 0.3444], ["H", 0.3333, 0.0, 0.3444], ["H", 0.1667, 0.1667, 0.3444], ["H", 0.3333, 0.5, 0.3444], ["H", 0.5, 0.8333, 0.3444], ["H", 0.5, 0.3333, 0.3444], ["H", 0.6667, 0.6667, 0.3444], ["H", 0.8333, 0.0, 0.3444], ["H", 0.6667, 0.1667, 0.3444], ["H", 0.8333, 0.5, 0.3444], ["H", 0.0, 0.8333, 0.3444], ["H", 0.0, 0.3333, 0.3444], ["Si", 0.0042, 0.5035, 0.9997], ["Si", 0.1695, 0.8329, 0.9996], ["Si", 0.9955, 0.9934, 0.9997], ["Si", 0.1635, 0.3301, 0.0012], ["Si", 0.334, 0.6679, 0.9988], ["Si", 0.3311, 0.1677, 0.0011], ["Si", 0.4989, 0.4961, 0.0003], ["Si", 0.668, 0.8321, 0.9988], ["Si", 0.5014, 0.0016, 1.0], ["Si", 0.666, 0.3339, 0.001], ["Si", 0.8354, 0.6654, 0.0005], ["Si", 0.8329, 0.1687, 0.9999], ["C", 0.1693, 0.6679, 0.0141], ["C", 0.333, 0.0009, 0.0134], ["C", 0.1616, 0.1626, 0.014], ["C", 0.3325, 0.4989, 0.0133], ["C", 0.5021, 0.833, 0.0131], ["C", 0.4992, 0.332, 0.0148], ["C", 0.6676, 0.6654, 0.0132], ["C", 0.832, 0.9995, 0.0131], ["C", 0.6668, 0.1678, 0.0138], ["C", 0.8355, 0.4996, 0.0137], ["C", 0.0017, 0.8313, 0.0137], ["C", 0.0004, 0.3352, 0.0137], ["Si", 0.1674, 0.6669, 0.0554], ["Si", 0.333, 0.9999, 0.0553], ["Si", 0.1651, 0.1655, 0.0556], ["Si", 0.3332, 0.5001, 0.0552], ["Si", 0.5005, 0.833, 0.0549], ["Si", 0.4998, 0.3331, 0.0558], ["Si", 0.6667, 0.6664, 0.0552], ["Si", 0.8326, 0.9996, 0.055], ["Si", 0.6664, 0.1666, 0.0554], ["Si", 0.8341, 0.5, 0.0554], ["Si", 0.0006, 0.8329, 0.0554], ["Si", 0.0002, 0.334, 0.0554], ["C", 0.1667, 0.5, 0.0692], ["C", 0.3333, 0.8333, 0.0692], ["C", 0.1667, 1.0, 0.0692], ["C", 0.3333, 0.3333, 0.0692], ["C", 0.5, 0.6667, 0.0692], ["C", 0.5, 0.1667, 0.0692], ["C", 0.6667, 0.5, 0.0692], ["C", 0.8333, 0.8333, 0.0692], ["C", 0.6667, 1.0, 0.0692], ["C", 0.8333, 0.3333, 0.0692], ["C", 0.0, 0.6667, 0.0692], ["C", 0.0, 0.1667, 0.0692], ["Si", 0.1667, 0.5, 0.1109], ["Si", 0.3333, 0.8333, 0.1109], ["Si", 0.1667, 1.0, 0.1109], ["Si", 0.3333, 0.3333, 0.1109], ["Si", 0.5, 0.6667, 0.1109], ["Si", 0.5, 0.1667, 0.1109], ["Si", 0.6667, 0.5, 0.1109], ["Si", 0.8333, 0.8333, 0.1109], ["Si", 0.6667, 1.0, 0.1109], ["Si", 0.8333, 0.3333, 0.1109], ["Si", 0.0, 0.6667, 0.1109], ["Si", 0.0, 0.1667, 0.1109], ["C", 0.1667, 0.6667, 0.1248], ["C", 0.3333, 0.0, 0.1248], ["C", 0.1667, 0.1667, 0.1248], ["C", 0.3333, 0.5, 0.1248], ["C", 0.5, 0.8333, 0.1248], ["C", 0.5, 0.3333, 0.1248], ["C", 0.6667, 0.6667, 0.1248], ["C", 0.8333, 0.0, 0.1248], ["C", 0.6667, 0.1667, 0.1248], ["C", 0.8333, 0.5, 0.1248], ["C", 0.0, 0.8333, 0.1248], ["C", 0.0, 0.3333, 0.1248], ["Si", 0.1667, 0.6667, 0.1664], ["Si", 0.3333, 0.0, 0.1664], ["Si", 0.1667, 0.1667, 0.1664], ["Si", 0.3333, 0.5, 0.1664], ["Si", 0.5, 0.8333, 0.1664], ["Si", 0.5, 0.3333, 0.1664], ["Si", 0.6667, 0.6667, 0.1664], ["Si", 0.8333, 0.0, 0.1664], ["Si", 0.6667, 0.1667, 0.1664], ["Si", 0.8333, 0.5, 0.1664], ["Si", 0.0, 0.8333, 0.1664], ["Si", 0.0, 0.3333, 0.1664], ["C", 1.0, 0.5, 0.1801], ["C", 0.1667, 0.8333, 0.1801], ["C", 0.0, 0.0, 0.1801], ["C", 0.1667, 0.3333, 0.1801], ["C", 0.3333, 0.6667, 0.1801], ["C", 0.3333, 0.1667, 0.1801], ["C", 0.5, 0.5, 0.1801], ["C", 0.6667, 0.8333, 0.1801], ["C", 0.5, 1.0, 0.1801], ["C", 0.6667, 0.3333, 0.1801], ["C", 0.8333, 0.6667, 0.1801], ["C", 0.8333, 0.1667, 0.1801], ["Si", 1.0, 0.5, 0.2219], ["Si", 0.1667, 0.8333, 0.2219], ["Si", 0.0, 0.0, 0.2219], ["Si", 0.1667, 0.3333, 0.2219], ["Si", 0.3333, 0.6667, 0.2219], ["Si", 0.3333, 0.1667, 0.2219], ["Si", 0.5, 0.5, 0.2219], ["Si", 0.6667, 0.8333, 0.2219], ["Si", 0.5, 1.0, 0.2219], ["Si", 0.6667, 0.3333, 0.2219], ["Si", 0.8333, 0.6667, 0.2219], ["Si", 0.8333, 0.1667, 0.2219], ["C", 0.1667, 0.6667, 0.2358], ["C", 0.3333, 0.0, 0.2358], ["C", 0.1667, 0.1667, 0.2358], ["C", 0.3333, 0.5, 0.2358], ["C", 0.5, 0.8333, 0.2358], ["C", 0.5, 0.3333, 0.2358], ["C", 0.6667, 0.6667, 0.2358], ["C", 0.8333, 0.0, 0.2358], ["C", 0.6667, 0.1667, 0.2358], ["C", 0.8333, 0.5, 0.2358], ["C", 0.0, 0.8333, 0.2358], ["C", 0.0, 0.3333, 0.2358], ["H", 0.1667, 0.6667, 0.2593], ["H", 0.3333, 0.0, 0.2593], ["H", 0.1667, 0.1667, 0.2593], ["H", 0.3333, 0.5, 0.2593], ["H", 0.5, 0.8333, 0.2593], ["H", 0.5, 0.3333, 0.2593], ["H", 0.6667, 0.6667, 0.2593], ["H", 0.8333, 0.0, 0.2593], ["H", 0.6667, 0.1667, 0.2593], ["H", 0.8333, 0.5, 0.2593], ["H", 0.0, 0.8333, 0.2593], ["H", 0.0, 0.3333, 0.2593], ["O", 0.1503, 0.3286, 0.6426], ["N", 0.4981, 0.9777, 0.6432], ["O", 0.3307, 0.5001, 0.9213], ["Al", 0.2354, 0.4574, 0.774], ["O", 0.0935, 0.1365, 0.8179], ["Ta", 0.6536, 0.1494, 0.8467], ["O", 0.6563, 0.3335, 0.6394], ["O", 0.8797, 0.0396, 0.9201], ["Al", 0.3291, 0.9498, 0.8326], ["O", 0.6471, 0.9891, 0.8617], ["O", 0.6602, 0.6544, 0.9226], ["O", 0.5678, 0.6916, 0.8538], ["Al", 0.1695, 0.52, 0.9357], ["O", 0.8355, 0.1821, 0.9648], ["Al", 0.9917, 0.3422, 0.656], ["O", 0.0212, 0.525, 0.9632], ["Al", 0.497, 0.4283, 0.775], ["N", 0.4854, 0.3181, 0.9129], ["Ta", 0.348, 0.0609, 0.7744], ["O", 0.882, 0.0208, 0.7409], ["Ta", 0.6997, 0.3661, 0.7227], ["O", 0.9892, 0.8025, 0.9163], ["O", 0.3259, 0.4398, 0.8081], ["O", 0.8071, 0.9303, 0.6854], ["O", 0.7611, 0.3005, 0.871], ["N", 0.3352, 0.6714, 0.9604], ["O", 0.5803, 0.8709, 0.7576], ["Al", 0.4415, 0.5166, 0.7137], ["O", 0.4101, 0.7127, 0.8081], ["O", 0.523, 0.4946, 0.6401], ["O", 0.4584, 0.1059, 0.8539], ["N", 0.0081, 0.8153, 0.6952], ["O", 0.845, 0.6629, 0.9635], ["O", 0.3957, 0.2521, 0.7921], ["Ta", 0.0781, 0.1455, 0.7339], ["Al", 0.0568, 0.9673, 0.8298], ["Al", 0.9971, 0.6627, 0.9419], ["O", 0.3142, 0.5624, 0.7016], ["N", 0.4969, 0.4906, 0.962], ["O", 0.8496, 0.6729, 0.6391], ["Al", 0.9818, 0.9546, 0.6762], ["O", 0.2611, 0.8627, 0.7566], ["Ta", 0.4038, 0.8086, 0.7754], ["N", 0.8067, 0.5053, 0.6954], ["O", 0.1461, 0.658, 0.6856], ["O", 0.385, 0.4541, 0.7514], ["Ta", 0.343, 0.1605, 0.888], ["Ta", 0.3117, 0.8282, 0.6611], ["O", 0.321, 0.1881, 0.9656], ["Al", 0.4755, 0.6062, 0.822], ["O", 0.9929, 0.625, 0.8671], ["Ta", 0.1382, 0.7915, 0.8832], ["O", 0.0056, 0.3641, 0.6944], ["N", 0.8798, 0.7995, 0.8276], ["Al", 0.6095, 0.8319, 0.8813], ["Al", 0.4976, 0.6593, 0.9402], ["O", 0.628, 0.445, 0.7499], ["N", 0.9862, 0.5001, 0.6416], ["Al", 0.245, 0.258, 0.6667], ["Ta", 0.9468, 0.6287, 0.6681], ["O", 0.2716, 0.6218, 0.7561], ["Al", 0.4922, 0.0625, 0.7084], ["Ta", 0.1378, 0.526, 0.7158], ["O", 0.3185, 0.9686, 0.9066], ["Ta", 0.3639, 0.8564, 0.9379], ["O", 0.0747, 0.4236, 0.7936], ["Ta", 0.315, 0.3247, 0.9386], ["N", 0.4868, 0.9911, 0.9627], ["O", 0.1709, 0.8199, 0.9628], ["O", 0.0381, 0.612, 0.7378], ["N", 0.8595, 0.5198, 0.8002], ["O", 0.2025, 0.9649, 0.8094], ["O", 0.6605, 0.8384, 0.6378], ["N", 0.3382, 0.1925, 0.6436], ["O", 0.8335, 0.5141, 0.9181], ["O", 0.7066, 0.5332, 0.8642], ["Al", 0.8248, 0.4864, 0.8791], ["O", 0.037, 0.3683, 0.9169], ["O", 0.1593, 0.3254, 0.964], ["O", 0.4931, 0.13, 0.7447], ["O", 0.9747, 0.966, 0.9641], ["O", 0.6007, 0.5827, 0.7984], ["O", 0.6035, 0.6859, 0.717], ["O", 0.1665, 0.8304, 0.6387], ["O", 0.328, 0.6801, 0.6401], ["O", 0.6616, 0.3503, 0.9651], ["O", 0.6694, 0.8155, 0.962], ["O", 0.0009, 0.9907, 0.6393], ["Ta", 0.6464, 0.468, 0.9357], ["O", 0.8189, 0.3205, 0.7471], ["Al", 0.5156, 0.3386, 0.6588], ["Ta", 0.8857, 0.3711, 0.7871], ["N", 0.9126, 0.7727, 0.7602], ["O", 0.5671, 0.2379, 0.6933], ["O", 0.7808, 0.8405, 0.8862], ["O", 0.1545, 0.6763, 0.917], ["N", 0.103, 0.138, 0.694], ["Ta", 0.6848, 0.9966, 0.6603], ["Al", 0.2719, 0.2629, 0.8212], ["Al", 0.7493, 0.7086, 0.8591], ["O", 0.4991, 0.8015, 0.9128], ["O", 0.119, 0.3359, 0.7441], ["O", 0.1478, 0.9654, 0.8644], ["O", 0.758, 0.2087, 0.8109], ["N", 0.4467, 0.9859, 0.7996], ["N", 0.8343, 0.1682, 0.6426], ["Al", 0.9414, 0.2101, 0.9348], ["O", 0.2753, 0.8037, 0.8558], ["N", 0.6118, 0.9852, 0.7018], ["Ta", 0.8172, 0.671, 0.7948], ["O", 0.176, 0.0459, 0.749], ["Ta", 0.6958, 0.8851, 0.7223], ["Ta", 0.8472, 0.8569, 0.9311], ["Ta", 0.0634, 0.8005, 0.7351], ["O", 0.3267, 0.9252, 0.6972], ["O", 0.4081, 0.3721, 0.6898], ["O", 0.2022, 0.1746, 0.91], ["O", 0.3423, 0.2687, 0.8557]]}, "definitions": "The barrier for holes is the channel's valence edge less the insulator's, and that for electrons is the insulator's conduction edge less the channel's. By our own rule, the glass's valence edge passes over one filled level for every 20 anions, which in oxides usually puts it 0.2 to 0.7 eV under the highest, and with nitrogen can put it further. Its conduction edge passes over up to as many empty levels that are spread over fewer than ten atoms.", "run_times": ["r²SCAN and HSE06 on the channel's crystal (8 atoms): 8 s on 16 vCPUs (Intel Xeon).", "melt, quench and vibrations of the glass with PET-MAD, 6 runs (107 atoms): 2,196 to 2,547 s each on 4 vCPUs (AMD EPYC).", "r²SCAN relaxation of the glass in the DFT code, 6 runs (107 atoms): 166 to 390 s each on 16 vCPUs (AMD EPYC, Intel Xeon).", "levels of the glass in the DFT code, once with HSE06 and twice with dielectric-dependent PBE0, 6 runs (107 atoms): 155 to 775 s each on 16 vCPUs (AMD EPYC, Intel Xeon).", "melt and quench of the insulator on the channel with PET-MAD, 10 runs (286 atoms): 1,105 to 1,803 s each on 16 vCPUs (AMD EPYC).", "r²SCAN relaxation of the stack in the DFT code, 10 runs (382 atoms): 246 to 665 s each on 16 vCPUs (Intel Xeon)."]}